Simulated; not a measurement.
{"formula": "Ti7Co6", "space_group": "R-3m", "property": "electric field gradients and quadrupole couplings", "method": {"name": "r²SCAN", "program": "dft", "known_error": "In our tests on 74 crystals, none a known magnet or with a U, 83 quadrupole couplings lay typically 10% from the measured ones, but small ones can be far off, and in four salts with nearly degenerate d orbitals Fe's Mössbauer splittings were mostly 1.6 to 3 times too large."}, "notes": ["The gradients are for atoms at rest. Vzz is the tensor's principal value of largest size. A coupling is the size of eQVzz/h, for the isotope's tabulated quadrupole moment Q (Stone, IAEA, INDC(NDS)-0833, 2021). A site's number counts its element's sites in the structure's order.", "The gradients are those of the magnetic state, whose order, uneven filling of the orbitals or slight distortion can give a site a gradient or an asymmetry that the structure's symmetry forbids. Where it makes a site's atoms differ, the largest is given. An NQR line leaves out the hyperfine field of that order, which would split it.", "The remaining notes are on the crystal's structure and ground state.", "r²SCAN puts the magnetic metals Cr, Fe and Co too low in energy beside many of their compounds, so one that has been made can seem unstable, most of all where that element is among its competing phases."], "caution": "Some of these results are doubtful; see the notes after them.", "values": {"sites": {"Ti1": {"Vzz_1e21_V_per_m2": -1.84, "asymmetry": 0.0, "isotope": "49Ti", "quadrupole_coupling_size_MHz": 11.0, "highest_NQR_line_MHz": 2.35}, "Ti2": {"Vzz_1e21_V_per_m2": -3.25, "asymmetry": 0.0, "isotope": "49Ti", "quadrupole_coupling_size_MHz": 19.4, "highest_NQR_line_MHz": 4.16}, "Ti3": {"Vzz_1e21_V_per_m2": 0.56, "asymmetry": 0.0, "isotope": "49Ti", "quadrupole_coupling_size_MHz": 3.32, "highest_NQR_line_MHz": 0.71}, "Ti4": {"Vzz_1e21_V_per_m2": 6.96, "asymmetry": 0.0, "isotope": "49Ti", "quadrupole_coupling_size_MHz": 41.6, "highest_NQR_line_MHz": 8.9}, "Co": {"Vzz_1e21_V_per_m2": -2.88, "asymmetry": 0.57, "Vzz_axis": "at 59° to its shortest bond (to Ti)", "isotope": "59Co", "quadrupole_coupling_size_MHz": 29.2, "highest_NQR_line_MHz": 6.04}}}, "structure": {"cell": {"a": 4.916, "c": 24.657}, "sites": [["Ti", "3a", 0, 0, 0], ["Ti", "6c", 0, 0, 0.167], ["Ti", "6c", 0, 0, 0.3423], ["Ti", "6c", 0, 0, 0.4472], ["Co", "18h", 0.1642, 0.8358, 0.7448]], "relaxed_in": "r²SCAN", "starting_structure": "a calculated one from the Open Quantum Materials Database"}, "ground_state": {"method": "r²SCAN", "program": "dft", "energy_above_hull_meV_per_atom": 157, "magnetic_order": "antiferromagnetic", "kind_of_order_is_decided_in_this_method": false}, "notes_on_the_results": {"notes": ["By Löwdin's projections, Co's d orbitals hold 7.91 electrons, and dxy + dx²−y² − (dxz + dyz)/2 − dz² is +0.08, with z along the axis of Vzz. These counts move charge from anions to cations, so they compare only between sites with like neighbours, and to about 0.03 electron. A positive imbalance makes Vzz more positive, but uneven p orbitals, which aren't counted, often outweigh it.", "At Ti1, Ti2, Ti3 and Ti4, a coarser mesh of k-points may change the gradient by up to a quarter, or by 0.04 × 10²¹ V/m² where it is small.", "The remaining notes are on the crystal's structure and ground state.", "The magnetic order is undecided, since the lowest states are too close to rank with confidence. DFT often gives a metal weak moments that the real one lacks, so this one's may not be real."]}, "run_times": {"this_property": ["r²SCAN single point with electric field gradients, 2 runs (26 atoms, spin-polarised): 99 s (169 k-points) and 2.3 min (392 k-points) on 16 vCPUs (AMD EPYC).", "r²SCAN single point (26 atoms, 256 k-points, spin-polarised): 1.9 min on 16 vCPUs (AMD EPYC).", "Together these used 94 vCPU-minutes."]}}